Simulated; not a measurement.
{"formula": "BaSr3Mn4O12", "space_group": "P-6m2", "property": "infrared spectrum", "method": {"name": "r²SCAN+U (U = 1.7 eV on Mn), from the harmonic vibrations at Γ and the Born charges, with those charges from Berry phases, and with the electronic permittivity in HSE06", "program": "dft", "known_error": "In our tests of r²SCAN on 200 measured infrared and Raman lines of 41 crystals, half of the frequencies were within 1.6% and nine in ten within 7%, soft ones worst, but no intensity was compared with a measurement; none of those tests was on a magnet."}, "notes": ["In our tests HSE06's electronic permittivity was 5% below the measured one in MnO, and 7 to 25% below PBEsol+U's in four oxides.", "By symmetry, the optical modes are 7A1′ + 8E″, seen in Raman spectra alone; 8A2″, seen in infrared spectra alone; 11E′, seen in both Raman and infrared spectra; and A1″ + 3A2′, seen in neither.", "Only a few kinds of bond are examined in naming a mode's motion, so it may also stretch others.", "The lines are at their harmonic, transverse frequencies. Stability away from Γ wasn't calculated. Intensities are areas, averaged over directions and for a mole of the formula as it's written. A relative one has the largest as 100, and is null where symmetry forbids the line. Brackets give the direction of the field that is absorbed. Only the main shares of the kinetic energy are given.", "The remaining notes are on the crystal's structure and ground state.", "In our tests on oxides, the gap in r²SCAN with a U missed measured ones by 0.5 eV on average, and was about as often too wide as too narrow.", "r²SCAN+U can choose the wrong magnetic order, or give one to a crystal that really has none."], "caution": "Some of these results are doubtful; see the notes after them.", "structure": {"cell": {"a": 5.499, "c": 9.136}, "sites": [["Ba", "1a", 0, 0, 0], ["Sr", "1d", "1/3", "2/3", 0.5], ["Sr", "2i", "2/3", "1/3", 0.2611], ["Mn", "2g", 0, 0, 0.3635], ["Mn", "2h", "1/3", "2/3", 0.1377], ["O", "3j", 0.4827, 0.5173, 0], ["O", "3k", 0.8486, 0.1514, 0.5], ["O", "6n", 0.1684, 0.8316, 0.2546]], "relaxed_in": "r²SCAN+U (U = 1.7 eV on Mn)", "starting_structure": "a calculated one from the Materials Project"}, "values": {"infrared_active_lines": 19, "strongest_line_cm-1": 347, "its_intensity_km_per_mol": 5942, "total_intensity_km_per_mol": 23636, "highest_polar_longitudinal_frequency_cm-1": 798, "lines": [{"frequency_cm-1": 51, "symmetry": "A2′", "relative_intensity": null, "raman_active": false, "kinetic_energy": "O 100%"}, {"frequency_cm-1": 52, "symmetry": "A2″ (∥ c)", "relative_intensity": 6, "raman_active": false, "kinetic_energy": "Sr 77%"}, {"frequency_cm-1": 57, "symmetry": "E″", "relative_intensity": null, "raman_active": true, "kinetic_energy": "O 55%, Sr 25%, Mn 20%"}, {"frequency_cm-1": 72, "symmetry": "A1′", "relative_intensity": null, "raman_active": true, "kinetic_energy": "Sr 99%"}, {"frequency_cm-1": 116, "symmetry": "E′ (⊥ c)", "relative_intensity": 2, "raman_active": true, "kinetic_energy": "Sr 50%, Ba 43%"}, {"frequency_cm-1": 129, "symmetry": "E″", "relative_intensity": null, "raman_active": true, "kinetic_energy": "Sr 74%, O 23%"}, {"frequency_cm-1": 133, "symmetry": "A2″ (∥ c)", "relative_intensity": 0, "raman_active": false, "kinetic_energy": "Sr 54%, Ba 42%"}, {"frequency_cm-1": 133, "symmetry": "E′ (⊥ c)", "relative_intensity": 7, "raman_active": true, "kinetic_energy": "Sr 92%"}, {"frequency_cm-1": 156, "symmetry": "E′ (⊥ c)", "relative_intensity": 19, "raman_active": true, "kinetic_energy": "Ba 32%, O 24%, Sr 23%"}, {"frequency_cm-1": 159, "symmetry": "A2″ (∥ c)", "relative_intensity": 5, "raman_active": false, "kinetic_energy": "Ba 37%, Sr 35%"}, {"frequency_cm-1": 161, "symmetry": "A1″", "relative_intensity": null, "raman_active": false, "kinetic_energy": "O 100%"}, {"frequency_cm-1": 212, "symmetry": "E′ (⊥ c)", "relative_intensity": 0, "raman_active": true, "kinetic_energy": "O 96%"}, {"frequency_cm-1": 252, "symmetry": "E′ (⊥ c)", "relative_intensity": 0, "raman_active": true, "kinetic_energy": "O 50%, Mn 42%"}, {"frequency_cm-1": 261, "symmetry": "A2′", "relative_intensity": null, "raman_active": false, "kinetic_energy": "O 100%"}, {"frequency_cm-1": 277, "symmetry": "A2″ (∥ c)", "relative_intensity": 0, "raman_active": false, "kinetic_energy": "Mn 69%, O 28%"}, {"frequency_cm-1": 287, "symmetry": "E″", "relative_intensity": null, "raman_active": true, "kinetic_energy": "Mn 74%, O 26%"}, {"frequency_cm-1": 312, "symmetry": "A2′", "relative_intensity": null, "raman_active": false, "kinetic_energy": "O 100%"}, {"frequency_cm-1": 337, "symmetry": "A1′", "relative_intensity": null, "raman_active": true, "kinetic_energy": "Mn 56%, O 44%"}, {"frequency_cm-1": 339, "symmetry": "E″", "relative_intensity": null, "raman_active": true, "kinetic_energy": "O 97%"}, {"frequency_cm-1": 344, "symmetry": "E′ (⊥ c)", "relative_intensity": 1, "raman_active": true, "kinetic_energy": "O 95%"}, {"frequency_cm-1": 346, "symmetry": "E″", "relative_intensity": null, "raman_active": true, "kinetic_energy": "Mn 88%"}, {"frequency_cm-1": 347, "symmetry": "A2″ (∥ c)", "relative_intensity": 100, "raman_active": false, "kinetic_energy": "O 58%, Mn 42%", "motion": "stretches Mn–O"}, {"frequency_cm-1": 427, "symmetry": "E″", "relative_intensity": null, "raman_active": true, "kinetic_energy": "O 92%", "motion": "stretches Mn–O"}, {"frequency_cm-1": 441, "symmetry": "E′ (⊥ c)", "relative_intensity": 21, "raman_active": true, "kinetic_energy": "O 76%, Mn 24%"}, {"frequency_cm-1": 444, "symmetry": "A1′", "relative_intensity": null, "raman_active": true, "kinetic_energy": "O 75%, Mn 25%"}, {"frequency_cm-1": 447, "symmetry": "A2″ (∥ c)", "relative_intensity": 46, "raman_active": false, "kinetic_energy": "O 93%", "motion": "stretches Mn–O"}, {"frequency_cm-1": 450, "symmetry": "E″", "relative_intensity": null, "raman_active": true, "kinetic_energy": "O 98%", "motion": "stretches Mn–O"}, {"frequency_cm-1": 453, "symmetry": "A1′", "relative_intensity": null, "raman_active": true, "kinetic_energy": "Mn 91%"}, {"frequency_cm-1": 462, "symmetry": "E′ (⊥ c)", "relative_intensity": 15, "raman_active": true, "kinetic_energy": "O 79%, Mn 21%"}, {"frequency_cm-1": 534, "symmetry": "E′ (⊥ c)", "relative_intensity": 94, "raman_active": true, "kinetic_energy": "O 78%, Mn 21%", "motion": "stretches Mn–O"}, {"frequency_cm-1": 562, "symmetry": "E′ (⊥ c)", "relative_intensity": 1, "raman_active": true, "kinetic_energy": "O 71%, Mn 29%", "motion": "stretches Mn–O"}, {"frequency_cm-1": 580, "symmetry": "E″", "relative_intensity": null, "raman_active": true, "kinetic_energy": "O 98%", "motion": "stretches Mn–O"}, {"frequency_cm-1": 595, "symmetry": "E′ (⊥ c)", "relative_intensity": 58, "raman_active": true, "kinetic_energy": "O 99%", "motion": "stretches Mn–O"}, {"frequency_cm-1": 612, "symmetry": "A2″ (∥ c)", "relative_intensity": 0, "raman_active": false, "kinetic_energy": "O 72%, Mn 27%", "motion": "stretches Mn–O"}, {"frequency_cm-1": 645, "symmetry": "A1′", "relative_intensity": null, "raman_active": true, "kinetic_energy": "O 90%", "motion": "stretches Mn–O"}, {"frequency_cm-1": 657, "symmetry": "A1′", "relative_intensity": null, "raman_active": true, "kinetic_energy": "O 92%", "motion": "stretches Mn–O"}, {"frequency_cm-1": 719, "symmetry": "A2″ (∥ c)", "relative_intensity": 22, "raman_active": false, "kinetic_energy": "O 100%", "motion": "stretches Mn–O"}, {"frequency_cm-1": 796, "symmetry": "A1′", "relative_intensity": null, "raman_active": true, "kinetic_energy": "O 90%", "motion": "stretches Mn–O"}]}, "ground_state": {"method": "r²SCAN+U", "program": "dft", "energy_above_hull_meV_per_atom": 15, "magnetic_order": "antiferromagnetic"}, "notes_on_the_results": {"notes": ["The second strongest line, at 534 cm⁻¹, is 94% as strong as the strongest, so a small error could make them change places.", "The Born charges, as means over directions and each element's atoms, are 2.70 for Ba, 2.80 for Sr, 4.61 for Mn and −2.46 for O. A line's dipole needn't follow from the mean Born charges, since their principal values run from 3.81 to 6.17 for Mn and from −5.44 to −1.23 for O."]}, "run_times": {"this_property": ["r²SCAN+U finite-difference Γ-point phonons with their ground state (20 atoms, 75 k-points, spin-polarised): 4.6 min on 16 vCPUs (AMD EPYC).", "r²SCAN+U single point with Berry-phase polarisation, 21 runs (20 atoms, 144 k-points, spin-polarised): 12 to 56 s each on 16 vCPUs, summing to 9.2 min.", "HSE06 single point (20 atoms, 32 k-points, spin-polarised): 43 s on 16 vCPUs (AMD EPYC).", "HSE06 DFPT permittivity and Born charges with their ground state (20 atoms, 32 k-points, further k-points of its own for the field's response, spin-polarised): 12 min on 32 vCPUs (Intel Xeon).", "Together these used 10 vCPU-hours."]}}